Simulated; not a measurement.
{"formula": "AgBiCr4O14", "space_group": "I4", "property": "electronic permittivity and Born charges", "method": {"name": "HSE06 perturbation theory, with the ions held, on the structure from r²SCAN", "program": "dft", "known_error": "In our tests of HSE06 on 19 crystals without moments, the electronic permittivity was typically 2% from the measured one, and at worst 35% too low."}, "notes": ["The indices and the reflectance, at normal incidence, hold well below the gap and above the vibrations, and the polarisability is by Clausius and Mossotti's relation. A single permittivity is a mean over directions, and the single index and the reflectance follow from the mean electronic permittivity. The principal indices are listed lowest first, and the birefringence is their spread.", "Tensors have x along a and y in the plane of a and b, and a Born tensor is that of the atom at its site's listed position, with a row for each direction of the field. An element's sites are numbered in the structure's order.", "The structure's stability wasn't tested in HSE06.", "The values leave out spin–orbit coupling.", "The remaining notes are on the crystal's structure and ground state.", "With spin–orbit coupling a gap in r²SCAN is usually too narrow, so it needn't be nearer the real one than the gap without."], "values": {"electronic_permittivity": 4.37, "refractive_index": 2.09, "principal_refractive_indices": [1.975, 2.144, 2.144], "birefringence": 0.169, "reflectance_below_the_gap": 0.124, "electronic_polarisability_Å3_per_formula_unit": 37.1, "electronic_permittivity_tensor": [[4.6, 0, 0], [0, 4.6, 0], [0, 0, 3.9]], "born_charges_e": [{"site": "Ag", "mean": 1.45, "tensor": [[1.54, 0.08, 0], [-0.08, 1.54, 0], [0, 0, 1.25]]}, {"site": "Bi", "mean": 7.03, "tensor": [[7.51, 0, 0], [0, 7.51, 0], [0, 0, 6.08]]}, {"site": "Cr", "mean": 4.12, "tensor": [[4.44, -0.58, 0.29], [-0.58, 4.62, 0.31], [0.36, 0.4, 3.29]]}, {"site": "O1", "mean": -2.47, "tensor": [[-4.4, -3.02, 0], [-3.07, -2.58, 0], [0, 0, -0.42]]}, {"site": "O2", "mean": -0.99, "tensor": [[-0.55, -0.16, 0.45], [-0.15, -0.96, 0.85], [0.45, 0.68, -1.46]]}, {"site": "O3", "mean": -1.94, "tensor": [[-0.77, -0.54, -0.63], [-0.59, -2.69, -2.15], [-0.56, -1.79, -2.35]]}, {"site": "O4", "mean": -2.08, "tensor": [[-1.2, 1.14, 0.3], [1.24, -3.94, -0.83], [0.43, -1.0, -1.09]]}]}, "structure": {"cell": {"a": 8.537, "c": 8.056}, "sites": [["Ag", "2a", 0, 0, -0.0075], ["Bi", "2a", 0, 0, 0.4107], ["Cr", "8c", 0.1205, 0.3379, 0.7104], ["O", "4b", 0, 0.5, 0.1861], ["O", "8c", 0.0724, 0.246, 0.8743], ["O", "8c", 0.0991, 0.2256, 0.5491], ["O", "8c", 0.1031, 0.8015, 0.2227]], "relaxed_in": "r²SCAN", "starting_structure": "a measured one from the Crystallography Open Database"}, "ground_state": {"method": "r²SCAN", "program": "dft", "energy_above_hull_meV_per_atom": 0, "magnetic_order": "none"}, "notes_on_the_results": {"notes": ["The remaining notes are on the crystal's structure and ground state.", "Without spin–orbit coupling, a wide gap in r²SCAN of an oxide of Bi is typically within about 10% of the measured edge of absorption."]}, "run_times": {"this_property": ["HSE06 single point (20 atoms, 3×3×3 k-mesh): 33 s on 16 vCPUs (AMD EPYC).", "HSE06 DFPT permittivity and Born charges with their ground state (20 atoms, 3×3×3 k-mesh): 6.1 min on 32 vCPUs (AMD EPYC).", "Together these used 3.4 vCPU-hours."]}}